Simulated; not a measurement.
{"formula": "Nd2(SO4)3", "space_group": "C2/c", "property": "Bader charges", "method": {"name": "r²SCAN, with Bader's analysis of the density", "program": "our DFT code", "known_error": "In our tests on ten compounds of lanthanides with 4f in the core, our DFT code's charge on the lanthanide was 0.03 to 0.08 e higher than VASP's, and no other element's differed by more."}, "notes": ["A Bader charge is not an oxidation state: in a salt it's usually smaller, and in an alloy it also counts how the atoms share the space.", "Our own script averages the atoms' charges, and gives any maximum of the density on a bond between two like atoms of a non-metal or metalloid to those atoms.", "The remaining notes are on the crystal's structure and ground state.", "Nd is calculated as trivalent, with its 4f electrons held in the core, so their moment and levels are left out. Its PAW file is pslibrary's, regenerated with an added f projector that was set by agreement with VASP.", "The gap in r²SCAN is usually too narrow, but the 4f levels that are left out, above all Pr's and Tb's, can really lie inside a wide gap, and make the real one narrower still."], "caution": "The crystal's structure or ground state is in some doubt; see the notes after the results.", "values": {"mean_charges_e": {"Nd": 2.4, "S": 4.12, "O": -1.43}, "mean_basin_volumes_Å3": {"Nd": 15.9, "S": 3.5, "O": 15.6}}, "structure": {"cell": {"a": 21.549, "b": 6.698, "c": 6.941, "beta": 106.97}, "sites": [["Nd", "8f", 0.1318, 0.1452, 0.1323], ["S", "4e", 0, 0.1668, 0.25], ["S", "8f", 0.1836, 0.3164, 0.6801], ["O", "8f", 0.0235, 0.2861, 0.1088], ["O", "8f", 0.0558, 0.036, 0.3561], ["O", "8f", 0.1476, 0.4968, 0.1272], ["O", "8f", 0.1525, 0.1893, 0.8047], ["O", "8f", 0.1775, 0.1939, 0.4974], ["O", "8f", 0.2489, 0.1471, 0.2091]], "relaxed_in": "r²SCAN", "starting_structure": "a measured one from the Crystallography Open Database"}, "ground_state": {"method": "r²SCAN", "program": "our DFT code", "energy_above_hull_meV_per_atom": 0, "magnetic_order_without_4f_moments": "none"}, "notes_on_the_results": {"notes": ["The basins leave out 4% of the cell, where the density is under 0.001 electrons per bohr³.", "The remaining notes are on the crystal's structure and ground state.", "Learned potentials relaxed some other structures of this formula and put them higher, and DFT didn't calculate them, so one may still be lower."]}, "run_times": {"this_property": ["Our DFT code, r²SCAN single point with Bader charges (34 atoms, 96 k-points): 39 s on 16 vCPUs (AMD EPYC)."]}}